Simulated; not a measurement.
{"formula": "Ba2GaHP4O14", "space_group": "P-1", "property": "refractive index and optical absorption", "method": {"name": "r²SCAN by independent particles, moved to HSE06's gap, without excitons, local fields, phonons or spin–orbit coupling", "program": "dft", "known_error": "In our tests on 54 crystals with direct gaps over 1.2 eV, it missed the refractive index measured below the gap by 3% on average, while Abbe numbers were about a quarter too high, and absorption near the edge was often only half the measured."}, "notes": ["The onsets share the error of HSE06's gap. In our tests on 19 crystals other than halides to which it gave over 6 eV, HSE06 missed the measured gap, mostly an edge of absorption, by 0.65 eV on average, and was usually too narrow.", "The remaining notes are on the crystal's structure and ground state.", "The gap in r²SCAN is typically 20 to 30% too narrow, by our tests."], "values": {"refractive_index_at_long_wavelengths": 1.66, "electronic_permittivity": 2.75, "refractive_index_at_589_nm": 1.67, "refractive_index_at_589_nm_by_polarisation": {"at 37° from a": 1.65, "at 32° from c": 1.67, "at 50° from b": 1.69}, "birefringence_at_long_wavelengths": 0.034, "birefringence_at_589_nm": 0.035, "abbe_number": 78, "onset_of_direct_absorption_at_1_per_μm_eV": 7.98, "onset_above_band_gap_eV": 0.68, "onset_of_direct_absorption_at_10_per_μm_eV": 8.47, "direct_absorption_at_589_nm_per_μm": 0, "efficiency_of_an_ideal_solar_cell_0.5_μm_thick_by_direct_absorption_percent": 0.0}, "structure": {"cell": {"a": 4.796, "b": 7.635, "c": 8.546, "alpha": 107.99, "beta": 97.06, "gamma": 106.26}, "sites": [["Ba", "2i", 0.1582, 0.4728, 0.7411], ["Ga", "1a", 0, 0, 0], ["H", "1b", 0, 0, 0.5], ["P", "2i", 0.3757, 0.1698, 0.375], ["P", "2i", 0.4491, 0.8165, 0.1383], ["O", "2i", 0.1546, 0.1482, 0.4888], ["O", "2i", 0.2235, 0.1316, 0.8682], ["O", "2i", 0.2552, 0.2031, 0.2158], ["O", "2i", 0.2559, 0.8387, 0.9945], ["O", "2i", 0.3317, 0.671, 0.5304], ["O", "2i", 0.3357, 0.6119, 0.1401], ["O", "2i", 0.4176, 0.9586, 0.3131]], "relaxed_in": "r²SCAN", "starting_structure": "a measured one from the Crystallography Open Database"}, "ground_state": {"method": "r²SCAN", "program": "dft", "energy_above_hull_meV_per_atom": 0, "magnetic_order": "none"}, "notes_on_the_results": {"notes": ["Every transition is moved up by 1.17 eV, which makes the least direct gap 7.48 eV, as in HSE06. The band gap in HSE06 is 7.31 eV, and without phonons nothing is absorbed between the two.", "The transition across r²SCAN's least direct gap, at Γ, is forbidden or nearly so: its Kane energy 2|p|²/m is under 0.01 eV. The first transition at that point whose mean Kane energy is 1 eV or more lies 1.01 eV higher.", "Direct absorption that is under 1 per μm, but can still matter in a thick piece, begins at the least direct gap of 7.48 eV.", "Some polarisation reaches 1 per μm at 7.74 eV, and at 8.38 eV all of them do, a spread of 0.65 eV. The first polarisation lies nearly perpendicular to the bc plane and the last at 49° from b, 77° apart.", "Up to 14 eV, the mean ε₂, smoothed, has a peak of 3.5 at 12.0 eV."]}, "run_times": {"this_property": ["HSE06 single point with band energies (22 atoms, 24 k-points, bands at 4 k-points): 25 s on 16 vCPUs (AMD EPYC).", "r²SCAN single point with independent-particle optics, 2 runs (22 atoms, 72 k-points): 15 s (1 k-point for the optics, 54 empty bands) and 3.3 min (76 empty bands) on 16 vCPUs (AMD EPYC).", "Together these used 64 vCPU-minutes."]}}